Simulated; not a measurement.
{"formula": "AlSb", "space_group": "F-43m", "property": "the elastic constants, and the bulk, shear and Young's moduli", "method": {"name": "small strains, starting from the crystal as relaxed in r²SCAN", "program": "our DFT code", "run_in": "r²SCAN", "as_run": ["Our DFT code strained the relaxed crystal, in r²SCAN."], "in_general": "The cell is strained slightly along each independent direction, its atoms are relaxed, and the elastic constants are read from the stresses, in the ground state's own method and magnetic order. The moduli are Hill's means for a dense polycrystal at 0 K. They say how a perfect crystal gives at first, and nothing of when it yields or breaks. Our DFT code, VASP or ABINIT gives the forces and stresses, and our own scripts fit the constants to them. Outside our DFT code they also relax the atoms, and they correct VASP's stress for its cutoff."}, "notes": ["Our DFT code strained the relaxed crystal, in r²SCAN."], "values": {"bulk_modulus_in_GPa": 56, "shear_modulus_in_GPa": 33, "Young's_modulus_in_GPa": 82}, "structure": {"cell": {"a": 6.178}, "sites": [["Al", "4a", 0, 0, 0], ["Sb", "4c", 0.25, 0.25, 0.25]], "relaxed_in": "r²SCAN", "starting_structure": "a measured one from the Crystallography Open Database"}, "notes_on_the_results": {"notes": ["Elastic constants in GPa (atoms relaxed under strains of about 1%): C₁₁ = 86.2, C₁₂ = 40.5, C₄₄ = 41.3.", "A polycrystal, by Hill's mean: bulk modulus 55.7 GPa, shear modulus 32.6 GPa, Young's modulus 81.8 GPa, Poisson's ratio 0.26."]}, "run_times": {"this_calculation": ["Our DFT code, r²SCAN relaxation in a fixed cell for the elastic constants, 2 runs (2 atoms, 7×7×7 k-mesh, 3 steps): 7 s each on 4 vCPUs (Intel Xeon)."]}}